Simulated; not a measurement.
{"formula": "HfTa2Sn", "space_group": "P2_1/m", "property": "orbital make-up of the electronic states", "method": {"name": "r²SCAN, with Löwdin's projections of the states", "program": "our DFT code", "known_error": "In our tests on 61 crystals, our DFT code and VASP agreed within 0.05 eV on a centre and 1 point on a share nine times in ten, but another choice of orbitals often changes a share by 10 to 60% of itself, and typically moves a centre by 0.1 eV, or by 0.3 for an early metal's d and 0.7 for a metal's p."}, "notes": ["Our DFT code projects the states on free atoms' orbitals, made orthogonal by Löwdin's method, and our own script averages over energy, so counts and shares are approximate.", "A shell's centre is the mean energy of the middle 80% of its filled states, over all its element's atoms, and its marks are the means around their 10% and 90% points. Its count includes its share of the bonds, so a formally empty shell has one too.", "Energies are from the Fermi level, and states are counted down to −17 eV. A shell may have gaps between its marks, so its centre is a mean and needn't be a level. Weight in a distant band can pull a mark far out, and the centre too.", "Densities of states are of both spins, and are converged to about 5%, except beside narrow peaks and in dips. Those at the Fermi level are averaged over about 0.1 eV, so beside a steep edge they take in its tail.", "The rest of the states lies in shells that aren't named, such as most elements' outer s, or in no orbital, as between the atoms. Most metals' empty p shells aren't projected on, so their neighbours' counts and shares take in part of that weight.", "These states are calculated without spin–orbit coupling, which would split Hf 5d, Sn 5p and Ta 5d."], "structure": {"cell": {"a": 4.337, "b": 3.694, "c": 10.268, "beta": 101.51}, "sites": [["Hf", "2e", 0.1812, 0.25, 0.3845], ["Ta", "2e", 0.5523, 0.25, 0.1094], ["Ta", "2e", 0.9442, 0.25, 0.8832], ["Sn", "2e", 0.3458, 0.25, 0.6739]], "relaxed_in": "r²SCAN", "starting_structure": "a calculated one from the Alexandria database"}, "values": {"filled_shells": {"Hf 5d": {"electrons_per_atom": 3.1, "centre_eV": -1.97, "lower_mark_eV": -5.8, "upper_mark_eV": -0.4}, "Ta 5d": {"electrons_per_atom": 4.0, "centre_eV": -1.96, "lower_mark_eV": -4.2, "upper_mark_eV": -0.4}, "Sn 5s": {"electrons_per_atom": 1.3, "centre_eV": -8.37, "lower_mark_eV": -9.6, "upper_mark_eV": -4.7}, "Sn 5p": {"electrons_per_atom": 3.1, "centre_eV": -3.18, "lower_mark_eV": -5.5, "upper_mark_eV": -1.3}}, "states_at_the_fermi_level_per_eV_per_atom": 0.57, "mean_states_per_eV_per_atom_in_ranges_from_the_fermi_level": {"−1.5 to 0 eV": 0.88, "−0.3 to 0 eV": 0.7, "0 to 0.3 eV": 0.66, "0 to 1.5 eV": 0.54}, "shares_at_the_fermi_level_percent": {"Ta 5d": 58, "Hf 5d": 31, "Sn 5p": 4, "the rest": 7}, "states_at_the_fermi_level_per_eV_per_atom_of_its_element": {"Hf 5d": 0.7, "Ta 5d": 0.66, "Sn 5s": 0.008, "Sn 5p": 0.1}}, "ground_state": {"method": "r²SCAN", "program": "our DFT code", "energy_above_hull_meV_per_atom": 49, "magnetic_order": "none"}, "notes_on_the_results": {"notes": ["Within 1.5 eV of the Fermi level the density of states, per eV and atom and averaged over about 0.1 eV, is highest (1.37) at the lower end of that range. Within 1.5 eV of the Fermi level it is lowest (0.41) at +0.50 eV."]}, "run_times": {"this_property": ["Our DFT code, r²SCAN single point with density of states (8 atoms, 360 k-points, 2,016-point k-mesh for the density of states): 38 s on 16 vCPUs (AMD EPYC)."]}}